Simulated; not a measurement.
{"material": "NaNbO₃/KTaO₃ on SrTiO₃(001)", "family": "junctions of perovskite oxides", "design": {"substrate": "SrTiO3", "face": "001", "first": "NaNbO3", "second": "KTaO3"}, "junction": "NaNbO₃/KTaO₃ on SrTiO₃(001)", "structure": "perovskite", "substrate": "SrTiO₃", "face": "(001)", "method": {"program": "dft", "version": "0.2.0 for most permittivities and relaxations of superlattices", "settings": "PAW at 520 eV. Each layer is relaxed in r²SCAN as a strained bulk crystal. Its band edges are those of a dielectric-dependent hybrid, which is PBE0 with its share of exact exchange set once to the inverse of the layer's electronic permittivity in r²SCAN. r²SCAN adds the shifts from a finer k-mesh and from spin–orbit coupling. The potentials at the atoms of an r²SCAN superlattice line up the two layers, whose middles are held while the interfaces relax, and the barriers are the mean of its two interfaces'."}, "check_against_measurements": {"summary": "The barrier for holes was compared with five measured junctions (Schafranek et al., 2011; Treske et al., 2015; Baniecki et al., 2017; Kim et al., 2019; Hoffmann et al., 2026), which are too few for a verdict. Two of the five are photoemission values that their authors think 0.3 and 0.4 eV too small, and two more junctions were left out since laboratories disagree. Its mean error was 0.58 eV in a value, more than the measured values' mean size of 0.34 eV, and 0.43 eV in a change between two junctions, which beats predicting no change (0.73 eV) only through one of the five. Two barriers calculated as 1.1 eV were measured as 0.16 and 0.30 eV, and one calculated as −0.54 eV as 0.15 eV. HSE06, which hadn't been chosen beforehand, did better on the same five, with 0.37 eV in a value and 0.16 eV in a change. The barrier for electrons did worse than predicting no change, with a mean error of 1.2 eV on six junctions, whose values were derived from valence offsets and gaps, or from tunnelling fits that their authors call underestimates (Kim et al., 2017 and 2019; Cho et al., 2021). Alloys and the gaps are unchecked.", "properties": {"barrier for holes": {"bar": "missed, with too few cases, an error in a change of 0.43 eV, against a bar of 0.35 and 0.73 for predicting no change, and an error in a value of 0.58 eV, against a bar of 0.17", "least_change_taken_as_resolved": "0.75 eV"}}, "failed": {"barrier for electrons": "an error in a change of 0.83 eV, against a bar of 0.13 and 0.27 for predicting no change"}}, "warnings": "An alloy is one small ordered cell, the interfaces are undoped, and the atoms don't vibrate. Whether a layer could be grown, or would relax its strain, separate or take another structure, is untested. Each bulk layer keeps a centre of inversion, so a ferroelectric is calculated unpolarised. The superlattice's free planes can polarise. In five junctions with a titanate, barring their moves in the plane changed the r²SCAN line-up by up to 0.05 eV. Relaxed in the DFT code's r²SCAN, eleven alloys' lattice constants lay from 0.1% below to 0.8% above the interpolated ones, so an alloy's strains can be out by that much. Two B cations in equal amounts are in rock-salt order, whose gap may be far from a random alloy's. The layers share an AO plane at one interface and a BO₂ plane at the other, and the barriers are the mean of the two. Those planes leave no charge even where the cations' valences differ, so any electron gas is left out.", "definitions": "The barrier for electrons is the second layer's conduction edge less the first's, and that for holes is the first's valence edge less the second's. Of the four methods, the last is the result, and the only one that the check against measurements speaks of. The substrate only sets the lattice in the plane. Strain is positive under tension, against a lattice that in an alloy is interpolated linearly between calculated ones.", "barriers_from_the_first_layer_into_the_second_eV": {"r²SCAN": {"electrons": 0.297, "holes": -0.062}, "HSE06": {"electrons": 0.344, "holes": -0.059}, "dielectric-dependent hybrid": {"electrons": 0.404, "holes": 0.099}, "that hybrid with spin–orbit coupling": {"electrons": 0.275, "holes": 0.098}}, "calculated_alignment": "between straddling and staggered, as one barrier is under 0.1 eV", "layers": [{"material": "NaNbO₃", "is_an_ordered_model_of_an_alloy": false, "strains_along_the_cell_vectors_in_the_plane_percent": [0.58, 0.58], "principal_strains_in_the_plane_percent": [0.58, 0.58], "strain_along_the_growth_percent": -0.08, "mean_bonds_A": {"Nb–O": 1.987}, "mean_B_O_B_angles_degrees": {"in the plane": 157.9, "across the plane": 157.0}, "electronic_permittivity_r2scan": 5.57, "share_of_exact_exchange": 0.179, "orbitals_of_the_edges_r2scan": {"valence": {"O 2p": 0.995}, "conduction": {"O 2p": 0.017, "Nb 4d": 0.983}}, "gap_eV": {"r²SCAN": 2.445, "HSE06": 3.356, "dielectric-dependent hybrid": 3.496, "that hybrid with spin–orbit coupling": 3.481}, "structure_before_relaxing_A": {"symbols": ["O", "O", "O", "O", "O", "O", "O", "O", "O", "O", "O", "O", "Nb", "Nb", "Nb", "Nb", "Na", "Na", "Na", "Na"], "cell": [[5.524, 0.0, 0.0], [0.0, 5.524, 0.0], [0.0, 0.0, 7.739973]], "positions": [[1.2429, 1.5191, -0.193496], [4.0049, 1.2429, 0.193496], [1.5191, 4.2811, -0.193496], [4.2811, 4.0049, 0.193496], [0.276205, 0.0, 1.934993], [2.485795, 2.762, 1.934993], [1.2429, 1.5191, 4.063482], [4.0049, 1.2429, 3.67649], [1.5191, 4.2811, 4.063482], [4.2811, 4.0049, 3.67649], [-0.276205, 0.0, 5.804979], [3.038205, 2.762, 5.804979], [0.0, 0.0, 0.0], [2.762, 2.762, 0.0], [0.0, 0.0, 3.869986], [2.762, 2.762, 3.869986], [2.762, 0.0, 1.934993], [0.0, 2.762, 1.934993], [2.762, 0.0, 5.804979], [0.0, 2.762, 5.804979]]}, "structure_after_relaxing_A": {"symbols": ["O", "O", "O", "O", "O", "O", "O", "O", "O", "O", "O", "O", "Nb", "Nb", "Nb", "Nb", "Na", "Na", "Na", "Na"], "cell": [[5.524, 0.0, 0.0], [0.0, 5.524, 0.0], [0.0, 0.0, 7.760897]], "positions": [[1.195829, 1.563881, 7.481684], [3.957829, 1.198119, 0.279214], [1.566171, 4.325881, 7.481684], [4.328171, 3.960119, 0.279214], [0.389009, 0.071284, 1.940224], [2.372991, 2.833284, 1.940224], [1.195829, 1.563881, 4.159662], [3.957829, 1.198119, 3.601235], [1.566171, 4.325881, 4.159662], [4.328171, 3.960119, 3.601235], [5.134991, -0.071284, 5.820673], [3.151009, 2.690716, 5.820673], [0.0, 0.0, 0.0], [2.762, 2.762, 0.0], [0.0, 0.0, 3.880449], [2.762, 2.762, 3.880449], [2.787286, -0.127807, 1.940224], [-0.025286, 2.634193, 1.940224], [2.736714, 0.127807, 5.820673], [0.025286, 2.889807, 5.820673]]}}, {"material": "KTaO₃", "is_an_ordered_model_of_an_alloy": false, "strains_along_the_cell_vectors_in_the_plane_percent": [-2.11, -2.11], "principal_strains_in_the_plane_percent": [-2.11, -2.11], "strain_along_the_growth_percent": 0.8, "mean_bonds_A": {"Ta–O": 1.972}, "mean_B_O_B_angles_degrees": {"in the plane": 179.8, "across the plane": 180.0}, "electronic_permittivity_r2scan": 4.86, "share_of_exact_exchange": 0.206, "orbitals_of_the_edges_r2scan": {"valence": {"O 2p": 0.999}, "conduction": {"Ta 5d": 1.0}}, "gap_eV": {"r²SCAN": 2.68, "HSE06": 3.64, "dielectric-dependent hybrid": 3.999, "that hybrid with spin–orbit coupling": 3.854}, "structure_before_relaxing_A": {"symbols": ["O", "O", "O", "O", "O", "O", "O", "O", "O", "O", "O", "O", "Ta", "Ta", "Ta", "Ta", "K", "K", "K", "K"], "cell": [[5.524, 0.0, 0.0], [0.0, 5.524, 0.0], [0.0, 0.0, 8.082705]], "positions": [[1.2429, 1.5191, -0.202078], [4.0049, 1.2429, 0.202078], [1.5191, 4.2811, -0.202078], [4.2811, 4.0049, 0.202078], [0.276186, 0.0, 2.020676], [2.485814, 2.762, 2.020676], [1.2429, 1.5191, 4.24343], [4.0049, 1.2429, 3.839274], [1.5191, 4.2811, 4.24343], [4.2811, 4.0049, 3.839274], [-0.276186, 0.0, 6.062029], [3.038186, 2.762, 6.062029], [0.0, 0.0, 0.0], [2.762, 2.762, 0.0], [0.0, 0.0, 4.041352], [2.762, 2.762, 4.041352], [2.762, 0.0, 2.020676], [0.0, 2.762, 2.020676], [2.762, 0.0, 6.062029], [0.0, 2.762, 6.062029]]}, "structure_after_relaxing_A": {"symbols": ["O", "O", "O", "O", "O", "O", "O", "O", "O", "O", "O", "O", "Ta", "Ta", "Ta", "Ta", "K", "K", "K", "K"], "cell": [[5.524, 0.0, 0.0], [0.0, 5.524, 0.0], [0.0, 0.0, 8.043456]], "positions": [[1.378832, 1.383162, 8.042561], [4.140832, 1.378838, 0.000896], [1.383168, 4.145162, 8.042561], [4.145168, 4.140838, 0.000896], [0.00083, 0.000186, 2.010864], [2.76117, 2.762186, 2.010864], [1.378832, 1.383162, 4.022624], [4.140832, 1.378838, 4.020832], [1.383168, 4.145162, 4.022624], [4.145168, 4.140838, 4.020832], [5.52317, -0.000186, 6.032592], [2.76283, 2.761814, 6.032592], [0.0, 0.0, -0.0], [2.762, 2.762, -0.0], [0.0, 0.0, 4.021728], [2.762, 2.762, 4.021728], [2.761977, -3e-06, 2.010864], [2.3e-05, 2.761997, 2.010864], [2.762023, 3e-06, 6.032592], [-2.3e-05, 2.762003, 6.032592]]}}], "superlattice": {"thicknesses_A": {"KTaO₃": 22.1, "NaNbO₃": 25.2}, "atoms_held": [1, 3, 6, 8, 11, 14, 17, 20, 23, 26, 29, 31, 34, 36, 39, 42, 45, 48, 51, 53, 56, 59, 63, 66, 70, 73, 76, 79, 82, 85, 89, 92, 95, 98, 102, 105, 108, 111, 115, 118], "structure_before_relaxing_A": {"symbols": ["O", "O", "O", "O", "O", "O", "O", "O", "O", "O", "O", "O", "O", "O", "O", "O", "O", "O", "O", "O", "O", "O", "O", "O", "O", "O", "O", "O", "O", "O", "O", "O", "O", "Ta", "Ta", "Ta", "Ta", "Ta", "Ta", "Ta", "Ta", "Ta", "Ta", "Ta", "K", "K", "K", "K", "K", "K", "K", "K", "K", "K", "K", "O", "O", "O", "O", "O", "O", "O", "O", "O", "O", "O", "O", "O", "O", "O", "O", "O", "O", "O", "O", "O", "O", "O", "O", "O", "O", "O", "O", "O", "O", "O", "O", "O", "O", "O", "O", "O", "O", "O", "Nb", "Nb", "Nb", "Nb", "Nb", "Nb", "Nb", "Nb", "Nb", "Nb", "Nb", "Nb", "Nb", "Na", "Na", "Na", "Na", "Na", "Na", "Na", "Na", "Na", "Na", "Na", "Na", "Na"], "cell": [[5.524, 0.0, 0.0], [0.0, 5.524, 0.0], [0.0, 0.0, 47.342419]], "positions": [[1.378832, 1.383162, 47.341524], [1.378832, 1.383162, 8.042561], [1.378832, 1.383162, 16.086017], [4.140832, 1.378838, 8.044352], [4.140832, 1.378838, 16.087808], [1.383168, 4.145162, 47.341524], [1.383168, 4.145162, 8.042561], [1.383168, 4.145162, 16.086017], [4.145168, 4.140838, 8.044352], [4.145168, 4.140838, 16.087808], [0.00083, 0.000186, 2.010864], [0.00083, 0.000186, 10.05432], [0.00083, 0.000186, 18.097776], [2.76117, 2.762186, 2.010864], [2.76117, 2.762186, 10.05432], [2.76117, 2.762186, 18.097776], [1.378832, 1.383162, 4.022624], [1.378832, 1.383162, 12.06608], [1.378832, 1.383162, 20.109536], [4.140832, 1.378838, 4.020832], [4.140832, 1.378838, 12.064288], [4.140832, 1.378838, 20.107744], [1.383168, 4.145162, 4.022624], [1.383168, 4.145162, 12.06608], [1.383168, 4.145162, 20.109536], [4.145168, 4.140838, 4.020832], [4.145168, 4.140838, 12.064288], [4.145168, 4.140838, 20.107744], [5.52317, 5.523814, 6.032592], [5.52317, 5.523814, 14.076048], [2.76283, 2.761814, 6.032592], [2.76283, 2.761814, 14.076048], [2.76283, 2.761814, 22.119504], [0.0, 0.0, -0.0], [0.0, 0.0, 8.043456], [0.0, 0.0, 16.086912], [2.762, 2.762, 8.043456], [2.762, 2.762, 16.086912], [0.0, 0.0, 4.021728], [0.0, 0.0, 12.065184], [0.0, 0.0, 20.10864], [2.762, 2.762, 4.021728], [2.762, 2.762, 12.065184], [2.762, 2.762, 20.10864], [2.761977, 5.523997, 2.010864], [2.761977, 5.523997, 10.05432], [2.761977, 5.523997, 18.097776], [2.3e-05, 2.761997, 2.010864], [2.3e-05, 2.761997, 10.05432], [2.3e-05, 2.761997, 18.097776], [2.762023, 3e-06, 6.032592], [2.762023, 3e-06, 14.076048], [5.523977, 2.762003, 6.032592], [5.523977, 2.762003, 14.076048], [5.523977, 2.762003, 22.119504], [1.195829, 1.563881, 23.780515], [1.195829, 1.563881, 31.541412], [1.195829, 1.563881, 39.302309], [3.957829, 1.198119, 24.338942], [3.957829, 1.198119, 32.099839], [3.957829, 1.198119, 39.860736], [3.957829, 1.198119, 0.279214], [1.566171, 4.325881, 23.780515], [1.566171, 4.325881, 31.541412], [1.566171, 4.325881, 39.302309], [4.328171, 3.960119, 24.338942], [4.328171, 3.960119, 32.099839], [4.328171, 3.960119, 39.860736], [4.328171, 3.960119, 0.279214], [0.389009, 0.071284, 25.999952], [0.389009, 0.071284, 33.760849], [0.389009, 0.071284, 41.521746], [2.372991, 2.833284, 25.999952], [2.372991, 2.833284, 33.760849], [2.372991, 2.833284, 41.521746], [1.195829, 1.563881, 28.21939], [1.195829, 1.563881, 35.980287], [1.195829, 1.563881, 43.741184], [3.957829, 1.198119, 27.660963], [3.957829, 1.198119, 35.42186], [3.957829, 1.198119, 43.182757], [1.566171, 4.325881, 28.21939], [1.566171, 4.325881, 35.980287], [1.566171, 4.325881, 43.741184], [4.328171, 3.960119, 27.660963], [4.328171, 3.960119, 35.42186], [4.328171, 3.960119, 43.182757], [5.134991, 5.452716, 22.119504], [5.134991, 5.452716, 29.880401], [5.134991, 5.452716, 37.641298], [5.134991, 5.452716, 45.402195], [3.151009, 2.690716, 29.880401], [3.151009, 2.690716, 37.641298], [3.151009, 2.690716, 45.402195], [0.0, 0.0, 24.059728], [0.0, 0.0, 31.820625], [0.0, 0.0, 39.581522], [2.762, 2.762, 24.059728], [2.762, 2.762, 31.820625], [2.762, 2.762, 39.581522], [2.762, 2.762, -0.0], [0.0, 0.0, 27.940177], [0.0, 0.0, 35.701074], [0.0, 0.0, 43.461971], [2.762, 2.762, 27.940177], [2.762, 2.762, 35.701074], [2.762, 2.762, 43.461971], [2.787286, 5.396193, 25.999952], [2.787286, 5.396193, 33.760849], [2.787286, 5.396193, 41.521746], [5.498714, 2.634193, 25.999952], [5.498714, 2.634193, 33.760849], [5.498714, 2.634193, 41.521746], [2.736714, 0.127807, 22.119504], [2.736714, 0.127807, 29.880401], [2.736714, 0.127807, 37.641298], [2.736714, 0.127807, 45.402195], [0.025286, 2.889807, 29.880401], [0.025286, 2.889807, 37.641298], [0.025286, 2.889807, 45.402195]]}, "structure_after_relaxing_A": {"symbols": ["O", "O", "O", "O", "O", "O", "O", "O", "O", "O", "O", "O", "O", "O", "O", "O", "O", "O", "O", "O", "O", "O", "O", "O", "O", "O", "O", "O", "O", "O", "O", "O", "O", "Ta", "Ta", "Ta", "Ta", "Ta", "Ta", "Ta", "Ta", "Ta", "Ta", "Ta", "K", "K", "K", "K", "K", "K", "K", "K", "K", "K", "K", "O", "O", "O", "O", "O", "O", "O", "O", "O", "O", "O", "O", "O", "O", "O", "O", "O", "O", "O", "O", "O", "O", "O", "O", "O", "O", "O", "O", "O", "O", "O", "O", "O", "O", "O", "O", "O", "O", "O", "Nb", "Nb", "Nb", "Nb", "Nb", "Nb", "Nb", "Nb", "Nb", "Nb", "Nb", "Nb", "Nb", "Na", "Na", "Na", "Na", "Na", "Na", "Na", "Na", "Na", "Na", "Na", "Na", "Na"], "cell": [[5.524, 0.0, 0.0], [0.0, 5.524, 0.0], [0.0, 0.0, 47.342419]], "positions": [[1.223328, 1.540145, 47.22196], [1.378832, 1.383162, 8.042561], [1.377279, 1.382786, 16.075611], [4.140832, 1.378838, 8.044352], [4.139939, 1.3799, 16.09543], [1.510855, 4.29142, 47.213492], [1.383168, 4.145162, 8.042561], [1.380696, 4.144771, 16.068413], [4.145168, 4.140838, 8.044352], [4.142634, 4.141584, 16.090845], [0.06398, 0.002994, 2.02019], [0.00083, 0.000186, 10.05432], [0.027375, -0.010088, 18.088688], [2.693898, 2.761734, 2.029868], [2.76117, 2.762186, 10.05432], [2.724344, 2.770316, 18.087841], [1.386025, 1.369082, 4.057759], [1.378832, 1.383162, 12.06608], [1.413539, 1.346208, 20.152777], [4.147453, 1.379254, 4.009755], [4.140832, 1.378838, 12.064288], [4.168963, 1.409725, 20.02629], [1.373934, 4.131664, 4.056776], [1.383168, 4.145162, 12.06608], [1.369801, 4.135427, 20.168776], [4.138656, 4.142148, 4.009091], [4.145168, 4.140838, 12.064288], [4.110918, 4.172841, 20.075233], [5.512372, 5.521752, 6.037887], [5.52317, 5.523814, 14.076048], [2.772823, 2.760006, 6.040136], [2.76283, 2.761814, 14.076048], [2.861424, 2.714224, 22.082254], [0.013094, -0.0296, 0.011981], [0.0, 0.0, 8.043456], [0.000999, -0.000463, 16.08073], [2.762, 2.762, 8.043456], [2.758551, 2.762706, 16.080947], [0.00532, -0.008455, 4.032425], [0.0, 0.0, 12.065184], [-0.005687, 0.00193, 20.095477], [2.758973, 2.752821, 4.029296], [2.762, 2.762, 12.065184], [2.766892, 2.758237, 20.095257], [2.771409, 5.496766, 2.0359], [2.761977, 5.523997, 10.05432], [2.761937, 5.524687, 18.088843], [-0.00287, 2.741926, 2.03292], [2.3e-05, 2.761997, 10.05432], [-0.002643, 2.764032, 18.086403], [2.763039, -0.003695, 6.038778], [2.762023, 3e-06, 14.076048], [5.523135, 2.758593, 6.038663], [5.523977, 2.762003, 14.076048], [5.526003, 2.764335, 22.060015], [1.185411, 1.613112, 24.019689], [1.195829, 1.563881, 31.541412], [1.167103, 1.571488, 39.303767], [3.970423, 1.226964, 24.243665], [3.957829, 1.198119, 32.099839], [3.91522, 1.144982, 39.85067], [4.007096, 1.261514, 0.101292], [1.646612, 4.414258, 23.835871], [1.566171, 4.325881, 31.541412], [1.594227, 4.333607, 39.301409], [4.361867, 3.980902, 24.245533], [4.328171, 3.960119, 32.099839], [4.370008, 3.906418, 39.849502], [4.250419, 4.036678, 0.100466], [0.333862, -0.006044, 26.017707], [0.389009, 0.071284, 33.760849], [0.35798, 0.087028, 41.514873], [2.466113, 2.90324, 26.013071], [2.372991, 2.833284, 33.760849], [2.401559, 2.855384, 41.513599], [1.1621, 1.590503, 28.184583], [1.195829, 1.563881, 35.980287], [1.114927, 1.660431, 43.669716], [3.915238, 1.137215, 27.661735], [3.957829, 1.198119, 35.42186], [3.899367, 1.175871, 43.227743], [1.628617, 4.355002, 28.244766], [1.566171, 4.325881, 35.980287], [1.640429, 4.420982, 43.676701], [4.407855, 3.887488, 27.730713], [4.328171, 3.960119, 35.42186], [4.380904, 3.939719, 43.234837], [5.35789, 5.555459, 22.082424], [5.14079, 5.446547, 29.88589], [5.134991, 5.452716, 37.641298], [5.261485, 5.523531, 45.401987], [3.151594, 2.648003, 29.88947], [3.151009, 2.690716, 37.641298], [3.014285, 2.754151, 45.39836], [0.065339, -0.094846, 24.064307], [0.0, 0.0, 31.820625], [-0.027144, 0.121633, 39.573393], [2.755907, 2.672408, 24.075685], [2.762, 2.762, 31.820625], [2.789351, 2.883841, 39.571817], [2.784193, 2.72332, 0.010317], [-0.034985, 0.138641, 27.951788], [0.0, 0.0, 35.701074], [0.043613, -0.132637, 43.450747], [2.801404, 2.912256, 27.962464], [2.762, 2.762, 35.701074], [2.718546, 2.626425, 43.445716], [2.764057, 5.433454, 25.948277], [2.787286, 5.396193, 33.760849], [2.770828, 5.38092, 41.545796], [5.553471, 2.693795, 25.994687], [5.498714, 2.634193, 33.760849], [5.5134, 2.62181, 41.546548], [2.829121, -0.020854, 22.034716], [2.726866, 0.202358, 29.892165], [2.736714, 0.127807, 37.641298], [2.840034, -0.068738, 45.446473], [0.040321, 2.956346, 29.877932], [0.025286, 2.889807, 37.641298], [-0.056709, 2.717255, 45.443157]]}}, "run_times": ["r²SCAN relaxation of a strained layer in the DFT code, 4 runs (20 atoms): 23 to 98 s each on 16 vCPUs (AMD EPYC, Intel Xeon).", "r²SCAN bands and permittivity of a strained layer in the DFT code, 2 runs (20 atoms): 47 to 101 s each on 16 vCPUs (AMD EPYC, Intel Xeon).", "r²SCAN, HSE06, dielectric-dependent hybrid and spin–orbit levels of a strained layer in the DFT code, 2 runs (20 atoms): 86 to 190 s each on 16 vCPUs (AMD EPYC, Intel Xeon).", "r²SCAN relaxation of the superlattice (120 atoms): 245 s on 16 vCPUs (AMD EPYC)."]}